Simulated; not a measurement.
{"formula": "Sr4Au", "space_group": "Pm-3m", "property": "electric field gradients and quadrupole couplings", "method": {"name": "r²SCAN", "program": "dft", "known_error": "In our tests on 74 crystals, 83 quadrupole couplings of various elements lay typically 10% from the measured ones, and within 25% four times in five, though small ones can be far off."}, "notes": ["The gradients are for atoms at rest. Vzz is the tensor's principal value of largest size. A coupling is the size of eQVzz/h, for the isotope's tabulated quadrupole moment Q (Stone, IAEA, INDC(NDS)-0833, 2021). A site's number counts its element's sites in the structure's order.", "Spin–orbit coupling is left out, which can move the gradients at and beside Au. In our tests it moved some heavy elements' by next to nothing, and Bi's in Bi₂Se₃ by over half."], "values": {"sites": {"Sr1": {"Vzz_1e21_V_per_m2": 0.0}, "Sr2": {"Vzz_1e21_V_per_m2": -6.25, "asymmetry": 0.0, "Vzz_axis": "along ⟨100⟩ (towards a neighbouring Au)", "isotope": "87Sr", "quadrupole_coupling_size_MHz": 46.1, "highest_NQR_line_MHz": 7.69}, "Au": {"Vzz_1e21_V_per_m2": 0.0}}}, "structure": {"cell": {"a": 6.208}, "sites": [["Sr", "1a", 0, 0, 0], ["Sr", "3c", 0, 0.5, 0.5], ["Au", "1b", 0.5, 0.5, 0.5]], "relaxed_in": "r²SCAN", "starting_structure": "a calculated one from the Alexandria database"}, "ground_state": {"method": "r²SCAN", "program": "dft", "energy_above_hull_meV_per_atom": 8, "magnetic_order": "none"}, "run_times": {"this_property": ["r²SCAN single point with electric field gradients, 2 runs (5 atoms): 9 s (864 k-points) and 16 s (13×13×13 k-mesh) on 4 vCPUs (AMD EPYC)."]}}